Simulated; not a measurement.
{"formula": "KAgCu2Cl4", "space_group": "I222", "property": "spin–orbit splittings at the band edges", "method": {"name": "r²SCAN with spin–orbit coupling", "program": "dft", "known_error": "In our tests on 11 semiconductors with no atom heavier than tellurium, r²SCAN's split-off energies were typically 5% under the measured ones (in Carrier and Wei, arXiv:cond-mat/0403409), while its gaps are usually too narrow, and its spin splittings have had only one test against measurement (Sakano et al., arXiv:1205.3005)."}, "notes": ["The bands, and so the gap, were made self-consistent with spin–orbit coupling, with no atom moved.", "Coordinates of k are in the reciprocal axes of the conventional cell.", "The remaining notes are on the crystal's structure and ground state.", "r²SCAN binds monovalent Cu in halides too weakly against divalent Cu and the metal, by 0.3 to 0.5 eV for each Cu atom in our tests against measurement. So it makes the real CuCl, CuBr and CuI unstable, and halides with less Cu too stable.", "r²SCAN+rVV10 puts Cu's and Ag's filled d levels too high, so such a compound's gap is typically 1 to 2 eV too narrow, and can close."], "structure": {"cell": {"a": 6.685, "b": 7.366, "c": 7.576}, "sites": [["K", "2a", 0, 0, 0], ["Ag", "2c", 0, 0, 0.5], ["Cu", "4j", 0, 0.5, 0.1702], ["Cl", "8k", 0.2456, 0.3152, 0.8097]], "relaxed_in": "r²SCAN+rVV10", "starting_structure": "a calculated one from the Alexandria database"}, "values": {"r²SCAN_gap_without_the_coupling_eV": 2.01, "r²SCAN_gap_with_the_coupling_eV": 2.0, "valence_top_at": "zone-boundary point k = (0, 0, 1)", "conduction_bottom_at": "Γ", "valence_spin_splitting_meV": 0, "valence_spin_splitting_coefficient_α_eV_Å": "under 0.05", "conduction_spin_splitting_meV": 0, "conduction_spin_splitting_coefficient_α_eV_Å": "under 0.05"}, "ground_state": {"method": "r²SCAN+rVV10", "program": "dft", "energy_above_hull_meV_per_atom": 33, "magnetic_order": "none"}, "notes_on_the_results": {"notes": ["Without the coupling, neither edge is a threefold level that lies clear of the other bands, so no split-off energy is given.", "Spins at the valence edge: the band's two branches lie within 1 meV of each other. Near the zone-boundary point k = (0, 0, 1) they have no splitting that is linear in k, or one with a coefficient under 0.05 eV Å. The fit gives about 0.028, which is too small to be resolved here.", "Spins at the conduction edge: the band's two branches lie within 1 meV of each other. Near Γ they have no splitting that is linear in k, or one with a coefficient under 0.05 eV Å."]}, "run_times": {"this_property": ["r²SCAN single point, 2 runs (8 atoms): 10 s (45 k-points) and 25 s (6×6×6 k-mesh) on 4 vCPUs (Intel Xeon).", "r²SCAN single point with band energies, 2 runs (8 atoms, 45 k-points): 12 s (bands at 8 k-points) and 27 s (bands at 70 k-points) on 4 vCPUs (Intel Xeon).", "r²SCAN+SOC single point with band energies (8 atoms, 45 k-points, with a search for the band edges over many further k-points): 33 s on 16 vCPUs (Intel Xeon).", "Together these used 14 vCPU-minutes."]}}